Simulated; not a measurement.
{"formula": "MgGa2Te2Se2", "space_group": "C2", "property": "band gap under pressure", "method": {"name": "r²SCAN+rVV10, from cells of slightly less and more volume with the shape and atoms relaxed, at 0 K", "program": "dft", "known_error": "In our tests of r²SCAN on nine mostly stiff crystals without moments, the gap's dE/d ln V was on average 1.0 eV from the measured one and its dE/dP 7 meV per GPa, though a soft crystal's error per GPa can be many times that."}, "notes": ["The slopes leave out spin–orbit coupling, which can change them.", "The remaining notes are on the crystal's structure and ground state.", "The gap in r²SCAN+rVV10 is typically 20 to 30% too narrow, by our tests.", "With spin–orbit coupling a gap in r²SCAN+rVV10 is usually too narrow, so it needn't be nearer the real one than the gap without."], "caution": "Some of these results are doubtful; see the notes after them.", "values": {"gap_slope_with_pressure_meV_per_GPa": null, "gap_slope_with_log_volume_eV": null, "least_direct_gap_slope_with_log_volume_eV": null, "hydrostatic_bulk_modulus_GPa": 36.3}, "structure": {"cell": {"a": 8.324, "b": 11.135, "c": 5.902, "beta": 133.15}, "sites": [["Mg", "2a", 0, 0, 0], ["Ga", "2a", 0, 0.5105, 0], ["Ga", "2b", 0, 0.2707, 0.5], ["Te", "4c", 0.2234, 0.6514, 0.4845], ["Se", "4c", 0.2292, 0.379, 0.991]], "relaxed_in": "r²SCAN+rVV10", "starting_structure": "a calculated one, made by putting other elements into a structure from the Materials Project or the Crystallography Open Database and relaxing it with the learned potential PET-OMat"}, "ground_state": {"method": "r²SCAN+rVV10", "program": "dft", "energy_above_hull_meV_per_atom": 36, "band_gap_eV": 2.01, "band_gap_with_spin_orbit_eV": 1.86, "magnetic_order": "none"}, "notes_on_the_results": {"notes": ["With 2% less and more volume (steps of 0.02 in ln V), and the shape and atoms relaxed, the pressure changes by +0.76 and −0.69 GPa, which is a bulk modulus of 36.3 GPa. Each 1% of volume changes a by 0.28%, b by 0.30% and c by 0.35%, and the angles too.", "The r²SCAN+rVV10 gap changes by +3 meV when squeezed and by −51 meV when stretched. Those make no single slope. The squeezed side alone gives a dE/d ln V of −0.16 eV and the stretched side −2.57, and neither counts as a result.", "The least direct gap changes by +41 meV when squeezed and by −51 meV when stretched. Those make no single slope. The squeezed side alone gives a dE/d ln V of −2.06 eV and the stretched side −2.57, and neither counts as a result."]}, "run_times": {"this_property": ["r²SCAN+rVV10 relaxation in a fixed cell, 9 runs (7 atoms, 200 k-points): from 14 s (3 steps) to 25 s (4 steps) on 16 vCPUs (AMD EPYC), summing to 2.8 min.", "r²SCAN+rVV10 single point with band energies, 3 runs (7 atoms, 48 k-points, bands at 51 k-points): 18 to 19 s each on 4 vCPUs (AMD EPYC), summing to 55 s.", "Together these used 48 vCPU-minutes."]}}